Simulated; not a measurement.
{"property": "binding of a point defect to a dislocation", "host": "SiC", "host_structure": "4H", "dislocation": "Frank partial of vacancy type", "burgers_vector": "1/4[0001], 2.52 Å long", "line": "⟨11-20⟩", "fault_plane": "(0001)", "core": "Si core", "form": "a bonding that a classical potential proposed, split or spread over 6 Å", "defect": "F in place of C", "series": ["Substitutes for C, and its vacancy, at the Frank partial of vacancy type (Si core) in 4H-SiC, by defect", "F in place of C at the dislocations of 4H-SiC, by dislocation"], "definition": "The defect's energy in the perfect crystal less that at its best place found at the core, each over the same cell without it, so that a positive value means attraction. The defect is defined by the atoms added and removed, and may take any shape. The main value has the Fermi level at the middle of each method's own gap, and on each side the charge that HSE06 makes stable there, among those found. The cores' own bands keep their filling.", "cell": "A periodic cell of 720 atoms, 12.3 Å long along the line, has two straight dislocations of opposite sign, joined by a ribbon of Frank stacking fault. Each lies 16 Å from the nearest other, and the cell was strained to cancel its mean stress, except along the line. The two cores are chemically unlike. One dislocation takes the defect.", "method": "Plane-wave PAW DFT in our DFT code, at 0 K, with no vibrations or spin–orbit coupling. Every run has a cutoff of 330 eV (the middle of its fade, and below the program's default for many elements) and Gaussian smearing of 0.01 eV. r²SCAN relaxed the structures, at its own lattice. The values in HSE06 and a dielectric-dependent r²SCAN hybrid (15.1% exact exchange, which is 1/ε∞ in r²SCAN) are single points on those. Each supercell's energy follows our DFT code's search for lower electronic states, magnetic ones included. The reference is a perfect supercell of 768 atoms with the same length along the line. Forces are under 0.02 eV/Å, at the k-point (¼, ¼, ¼). Charged cells have Kumagai and Oba's correction, with r²SCAN's static permittivity (a mean of 10.0), and the two cells are aligned by the potential at the atoms farthest from the cores. A charge counts only where our own test finds its carriers bound to the defect, and not spread through the cell or along a core. A carrier that only a hybrid's own relaxation would trap is missed.", "search": "At the core the learned potential PET-MAD made 56 relaxations, from unlike sites and from random leaps. At each charge of the main search another learned potential relaxed 36 starts. DFT relaxed 18 structures: the lowest of those and some sites picked for their strain or bonding, and at other charges its own lowest and some with a bond opened. The perfect crystal was searched likewise, with 22 in DFT.", "known_errors": "This kind of calculation missed its small check against measurements. In Si, r²SCAN binds neutral O 44% and neutral B 90% more strongly than measured, and neutral Au 53% more weakly, though measurements average over sites. A weaker check of sites, mostly against images of nitride alloys, passed with 9 of 10: in eight cases in GaN, AlN and diamond (four from one experiment) r²SCAN puts the solute on the observed side of the core, as its size alone would, and in GaN it picks the dislocation that gathers more Al, but not the one that gathers more Mg. Binding energies in other hosts, and the charge levels, are unchecked. In 15 repeats, a cell with 1.8 times the atoms changed r²SCAN's binding by 0.025 eV (3%) on average, and by up to 0.08 eV (20%) for a charged dopant in GaAs. In 5, a longer line changed it by 0.016 eV (1%) on average. In 29 random cases, two searches from different seeds, one twice as wide and neither with exchanges of atoms, gave main values within 0.05 eV in 25. For a vacancy and an interstitial in SiC they differed by 0.6 and 0.7 eV (19 and 66%). In 6 cases the energy at some charge differed by over 0.1 eV, so the other charges and the levels are less sure. On 67 bindings in 14 semiconductors, r²SCAN in VASP differed by 0.024 eV (2%) on average, and at most by 0.18 eV (43%), for Cu in InP. That leaves out five in which VASP ended in another spin state, and those in which it gave no value. In 58 tests of r²SCAN, PBEsol and RPBE on small cells, these settings gave forces within 0.5% of those at 600 eV with the default cores.", "charge": {"at_the_core": 0, "in_the_perfect_crystal": 1}, "binding_energy_eV": {"r²SCAN": 2.86, "HSE06": 2.64, "dielectric-dependent r²SCAN hybrid": 2.8}, "by_charge": {"+3": {"r²SCAN at the core": "not calculated", "r²SCAN in the perfect crystal": "2 Si at 1.86–2.31 Å, 0.0 μB"}, "+2": {"r²SCAN at the core": "leaves holes in a band", "r²SCAN in the perfect crystal": "2 Si at 1.85–1.91 Å, 1.0 μB"}, "+1": {"r²SCAN at the core": "1 Si at 1.64 Å, 0.0 μB", "r²SCAN in the perfect crystal": "2 Si at 1.79 Å, 0.0 μB", "binding_eV": {"r²SCAN": 2.72, "HSE06": 2.63}}, "0": {"r²SCAN at the core": "1 Si at 1.63 Å, 1.0 μB", "r²SCAN in the perfect crystal": "1 Si at 1.65 Å, 1.0 μB", "binding_eV": {"r²SCAN": 3.97, "HSE06": 3.95}}, "−1": {"r²SCAN at the core": "1 Si at 1.63 Å, 0.0 μB", "r²SCAN in the perfect crystal": "1 Si at 1.62 Å, 0.0 μB", "binding_eV": {"r²SCAN": 4.83, "HSE06": 4.86}}, "−2": {"r²SCAN at the core": "leaves electrons in a band", "r²SCAN in the perfect crystal": "not calculated"}, "−3": {"r²SCAN at the core": "leaves electrons in a band", "r²SCAN in the perfect crystal": "not calculated"}}, "charge_levels": {"about": "Transitions between the charges that count, in eV above the perfect crystal's valence edge, so with no shallow, hydrogen-like ones. HSE06 has only the charges that r²SCAN makes stable, or nearly so, in or near its gap, at the core or in the crystal. The core's are given only within the window in which the clean core stays neutral, as judged by the clean array's bands and by opening a bond to trap two carriers.", "r²SCAN": {"crystal's_gap": 2.61, "in_the_perfect_crystal": {"+3/+1": 0.74, "+1/0": 2.42, "0/−1": 2.59}, "window": [0.57, 1.74], "at_the_core": {"+1/0": 1.17}, "binding_eV_with_the_Fermi_level_at_the_window's_ends": [2.39, 3.3]}, "HSE06": {"crystal's_gap": 3.14, "in_the_perfect_crystal": {"+3/+1": 1.12, "+1/0": 2.88, "0/−1": 3.02}, "window": [0.59, 2.27], "at_the_core": {"+1/0": 1.55, "0/−1": 2.11}, "binding_eV_with_the_Fermi_level_at_the_window's_ends": [1.57, 3.51]}}, "structures_in_r²SCAN": {"about": "Of the main states. Atoms are given in Å from the guest, with z along the line, and at the core y normal to (0001). The crystal's nearest neighbours are 1.89 Å apart. A Löwdin charge depends on its basis, and suits only a comparison of the two places.", "clean_core": {"period_ang": 3.08, "in_6.16_ang_of_line": {"rings_of_3_4_5_or_7_atoms": {"5": 6, "7": 10}, "atoms_without_their_four_usual_neighbours": {"Si bonded to 3 C and 1 Si": 8}}, "shortest_and_longest_bonds_ang": {"Si–C": [1.82, 2.07], "Si–Si": [2.26, 2.51]}, "least_and_greatest_bond_angle_deg": [85, 136]}, "at_the_core": {"ang_from_the_core's_middle": 0.9, "side": "away from the extra half-plane (stretched)", "clean_site's_Voronoi_volume_percent_over_the_crystal's": 8.6, "clean_site's_neighbours": {"Si": 4}, "electron's_potential_energy_at_the_clean_site_over_the_far_atoms'_eV": -0.22, "nearest_atoms": "1 Si at 1.63 Å", "ang_off_its_site": 0.87, "host_atoms_that_moved_over_0.3_bonds": 1, "Lowdin_charge_e": -0.46, "moment_added_to_the_cell_muB": 1.0, "atoms": ["F 0.00 0.00 0.00", "Si 1.60 0.20 -0.28", "Si -1.90 -1.28 -0.56", "Si -1.78 0.99 1.57", "C 1.52 2.14 -0.30", "C 2.29 -0.63 1.24", "C -0.61 0.07 2.73", "Si -1.64 0.75 -2.15", "C 2.20 -0.64 -1.87", "Si 1.32 0.16 2.74", "C -1.20 2.71 1.28", "Si 0.64 2.92 1.26", "Si -0.45 -3.20 -0.38", "C -1.22 2.57 -1.81"]}, "in_the_perfect_crystal": {"nearest_atoms": "2 Si at 1.79 Å", "ang_off_its_site": 0.87, "host_atoms_that_moved_over_0.3_bonds": 0, "Lowdin_charge_e": -0.42, "moment_added_to_the_cell_muB": 0.0, "charge_correction_eV": 0.08, "atoms": ["F 0.00 0.00 0.00", "Si 0.30 -1.68 0.52", "Si -0.68 1.17 -1.17", "Si -0.40 1.26 2.19", "Si 2.11 1.26 0.76", "C -1.48 -2.06 0.57", "C 1.24 -2.06 -1.00", "C 0.33 0.51 -2.54", "C -2.37 0.51 -0.99", "Si -2.35 -1.39 -0.98", "Si 0.34 -1.39 -2.52", "C -2.21 0.53 2.08", "C 2.92 0.53 -0.87", "C 1.22 -1.96 2.10", "C -0.53 3.01 -0.93"]}}, "run_times": ["r²SCAN relaxation of the host alone in the dipole's cell, with a search for lower electronic states, in our DFT code (720 atoms): 504 s on 16 vCPUs (AMD EPYC).", "a search of a defect's sites and shapes, with the learned potential PET-MAD, 2 runs (720 to 768 atoms): 265 to 495 s each on 16 vCPUs (AMD EPYC, Intel Xeon).", "r²SCAN relaxation of the defect in the dipole's cell, with a search for lower electronic states, in our DFT code, 18 runs (720 atoms): 34 to 138 s each on one H100.", "relaxations with a learned potential, and not DFT, 12 runs (720 to 768 atoms): 7 to 20 s each on one shared H100.", "r²SCAN relaxation of the host after the guest has left, in the dipole's cell, with a search for lower electronic states, in our DFT code, 3 runs (720 atoms): 29 to 30 s each on one H100.", "HSE06 single point of the defect in the dipole's cell, with a search for lower electronic states, in our DFT code, 3 runs (720 atoms): 45 to 46 s each on one H100.", "HSE06 single point of the host alone in the dipole's cell, with a search for lower electronic states, in our DFT code (720 atoms): 39 s on one H200.", "r²SCAN relaxation of carriers that the clean core traps, in the dipole's cell, with a search for lower electronic states, in our DFT code, 2 runs (720 atoms): 547 to 781 s each on 16 vCPUs (AMD EPYC).", "HSE06 single point of carriers that the clean core traps, in the dipole's cell, with a search for lower electronic states, in our DFT code (720 atoms): 39 s on one H200.", "dielectric-dependent r²SCAN hybrid single point of the defect in the dipole's cell, with a search for lower electronic states, in our DFT code (720 atoms): 68 s on one H100.", "dielectric-dependent r²SCAN hybrid single point of the host alone in the dipole's cell, with a search for lower electronic states, in our DFT code (720 atoms): 57 s on one H200.", "r²SCAN relaxation of the host alone in the perfect supercell, with a search for lower electronic states, in our DFT code (768 atoms): 617 s on 16 vCPUs (AMD EPYC).", "r²SCAN relaxation of the defect in the perfect supercell, with a search for lower electronic states, in our DFT code, 22 runs (768 atoms): 28 to 71 s each on one H100.", "HSE06 single point of the defect in the perfect supercell, with a search for lower electronic states, in our DFT code, 5 runs (768 atoms): 46 to 48 s each on one H100.", "HSE06 single point of the host alone in the perfect supercell, with a search for lower electronic states, in our DFT code (768 atoms): 44 s on one H200.", "dielectric-dependent r²SCAN hybrid single point of the defect in the perfect supercell, with a search for lower electronic states, in our DFT code (768 atoms): 67 s on one H100.", "dielectric-dependent r²SCAN hybrid single point of the host alone in the perfect supercell, with a search for lower electronic states, in our DFT code (768 atoms): 69 s on one H200."]}